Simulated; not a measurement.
{"formula": "Zr2Fe15Al2", "space_group": "R-3m", "property": "plasma frequency and Fermi velocity", "method": {"name": "r²SCAN", "program": "The DFT code and BoltzTraP2 26.3.1", "known_error": "In our tests on 28 metals, its plasma frequencies missed the measured ones by 13% in the median and were mostly too high, most of all in the magnets Fe and FeSn, at 1.7 and 2.6 times the measured."}, "notes": ["BoltzTraP2 interpolated the bands from 5253 irreducible k-points. The sums over the Fermi surface are at 300 K, without spin–orbit coupling. The plasma frequency is Drude's, unscreened. All electrons are taken to have one mean free path λ, which isn't calculated. Correlations that make electrons heavier are left out.", "These are the figures of the magnetic order that is given, and can change much with that order.", "The remaining notes are on the crystal's structure and ground state.", "r²SCAN puts the magnetic metals Cr, Fe and Co too low in energy beside many of their compounds, so one that has been made can seem unstable, most of all where that element is among its competing phases.", "r²SCAN can give a metal moments that are too large, or that the real one lacks, and can choose the wrong order."], "values": {"plasma_frequency_eV": 3.03, "rms_fermi_velocity_1e5_m_per_s": 2.71, "resistivity_times_mean_free_path_1e-16_ohm_m2": 18.4, "lowest_plasma_frequency_eV": 2.78, "highest_plasma_frequency_eV": 3.49, "resistivity_times_mean_free_path_along_best_axis_1e-16_ohm_m2": 15.5, "resistivity_times_mean_free_path_along_worst_axis_1e-16_ohm_m2": 20.3, "spin_polarisation_of_current_percent": 66}, "structure": {"cell": {"a": 8.419, "c": 12.387}, "sites": [["Zr", "6c", 0, 0, 0.3498], ["Fe", "9d", 0.5, 0, 0.5], ["Fe", "18f", 0.3066, 0, 0], ["Fe", "18h", 0.1651, 0.8349, 0.4922], ["Al", "6c", 0, 0, 0.105]], "relaxed_in": "r²SCAN", "starting_structure": "a calculated one from the Alexandria database"}, "ground_state": {"method": "r²SCAN", "program": "dft", "energy_above_hull_meV_per_atom": 94, "magnetic_order": "ferrimagnetic"}, "notes_on_the_results": {"notes": ["The plasma frequency is 2.78 eV in the ab plane and 3.49 along c, with a root mean square of 3.03.", "The resistivity times λ is 20.3 × 10⁻¹⁶ Ω m² in the ab plane and 15.5 along c, with a harmonic mean of 18.4.", "The mean plasma frequency is 2.76 eV for the majority spin and 1.26 eV for the minority spin, which add in squares. In these sums the two spins have 0.20 and 0.43 states per eV and atom, with root-mean-square velocities of 4.38 and 1.36 × 10⁵ m/s. With one relaxation time, the current's spin polarisation is 66%, in favour of the majority spin."]}, "run_times": {"this_property": ["r²SCAN single point with band energies, 48 runs (19 atoms, 400 k-points, spin-polarised): from 46 s (bands at 50 k-points) to 6.5 min (bands at 239 k-points) on 16 vCPUs (Intel Xeon), summing to 81 min.", "BoltzTraP2, band interpolation and Boltzmann transport, 5 runs (19 atoms, 17 bands): from 5 s (50 irreducible k-points) to 38 s (2,128 irreducible k-points) on 4 vCPUs (AMD EPYC), summing to 63 s.", "BoltzTraP2, band interpolation and Boltzmann transport (19 atoms, 17 bands, 5,253 irreducible k-points): 1.9 min on 32 vCPUs (Intel Xeon).", "Together these used 23 vCPU-hours."]}}